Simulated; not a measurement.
{"formula": "CdGa2Se4", "space_group": "I-4", "property": "lattice thermal conductivity", "of": {"temperature_K": 600}, "method": {"name": "the phonons' Boltzmann equation with three-phonon, four-phonon and isotope scattering, and wave-like tunnelling between branches, on forces from r²SCAN+rVV10", "program": "The DFT code, phono3py 4.13 and FourPhonon 1.3, with our own scripts for the force constants", "known_error": "In our test of r²SCAN near 300 K on 44 crystals that are bonded in three dimensions, it lay typically 13% above single crystals' measured values and 50% above polycrystals', and one in ten was off by a factor of 2."}, "notes": ["The conductivity is a mean over directions, for the perfect lattice as it is at 0 K, whether or not that survives to this temperature.", "The force constants were fitted to the forces in 206 randomly displaced supercells, with Born charges found by perturbation theory with r²SCAN.", "The strongest bonds set the cubic forces' share, which says little of a loosely held atom.", "The carriers' medians are weighted by the heat that each mode carries, and that of the free path needn't be the product of the other two. These medians follow whichever modes still carry the heat, so more scattering can raise them.", "Branches are counted from the lowest at each wavevector.", "The phonons' mesh has 1,694 wavevectors, and a listed mode's share of the heat is that of all its equivalent wavevectors together. The modes nearest Γ also stand for the longer waves that the mesh misses, so their shares, and those of the lowest frequencies, depend on the mesh. The four-phonon rates are sampled at random, so the lifetime and share of a mode that is scattered mostly that way can be far off.", "Tunnelling between branches is in the conductivity, and is left out of the shares of the heat and of the medians.", "An element's sites are numbered in the order in which the structure lists them.", "Wavevectors q are in the reciprocal axes of the conventional cell.", "The remaining notes are on the crystal's structure and ground state.", "The gap in r²SCAN+rVV10 is typically 20 to 30% too narrow, by our tests."], "caution": "The crystal's structure or ground state is in some doubt; see the notes after the results.", "structure": {"cell": {"a": 5.764, "c": 10.745}, "sites": [["Cd", "2a", 0, 0, 0], ["Ga", "2b", 0, 0, 0.5], ["Ga", "2c", 0, 0.5, 0.25], ["Se", "8g", 0.2399, 0.2251, 0.3611]], "relaxed_in": "r²SCAN+rVV10", "starting_structure": "a measured one from the Crystallography Open Database"}, "values": {"conductivity_W_per_m_K": 2.2, "conductivity_by_axis_W_per_m_K": {"a": 2.1, "b": 2.1, "c": 2.5}, "isotopically_pure_conductivity_W_per_m_K": 2.2, "conductivity_in_100_nm_grains_W_per_m_K": 1.5, "conductivity_by_axis_within_one_100_nm_grain_W_per_m_K": {"a": 1.4, "b": 1.4, "c": 1.6}, "frequency_below_which_heat_is_carried_in_100_nm_grains_cm-1": {"50%": 38, "90%": 76}, "percent_of_heat_by_the_lowest_three_branches_in_100_nm_grains": 85, "lattice_thermal_diffusivity_mm2_per_s": 1.4, "isochoric_heat_capacity_MJ_per_m3_K": 1.6, "heat_carriers": {"median_free_path_nm": 42, "median_speed_km_per_s": 1.9, "median_lifetime_ps": 18, "percent_of_heat_capacity_that_carries_half_the_heat": 0.78}, "frequency_below_which_heat_is_carried_cm-1": {"50%": 32, "90%": 60}, "percent_of_heat_by_frequency_cm-1": {"0 to 20": 28, "20 to 30": 20, "30 to 40": 20, "40 to 50": 16, "50 to 60": 7, "60 to 70": 2, "70 to 80": 2, "80 to 90": 1, "over 90": 5}, "percent_of_heat_by_branch": {"1": 34, "2": 30, "3": 27, "4": 2, "5": 1, "6": 2, "7 to 21": 5}, "modes_that_carry_the_most_heat": [{"branch": 3, "at": "q = (1/11, 0, 0)", "equivalent_wavevectors": 4, "frequency_cm-1": 18, "speed_km_per_s": 3.3, "lifetime_ps": 71, "percent_of_heat": 3.9}, {"branch": 1, "at": "q = (1/11, 0, 0)", "equivalent_wavevectors": 4, "frequency_cm-1": 11, "speed_km_per_s": 2.1, "lifetime_ps": 150, "percent_of_heat": 3.3}, {"branch": 3, "at": "q = (1/11, 0, 1/7)", "equivalent_wavevectors": 8, "frequency_cm-1": 26, "speed_km_per_s": 3.6, "lifetime_ps": 30, "percent_of_heat": 3.2}, {"branch": 3, "at": "q = (0, 0, 1/7)", "equivalent_wavevectors": 2, "frequency_cm-1": 15, "speed_km_per_s": 3.3, "lifetime_ps": 120, "percent_of_heat": 2.7}, {"branch": 2, "at": "q = (1/11, 0, 1/7)", "equivalent_wavevectors": 8, "frequency_cm-1": 17, "speed_km_per_s": 2.4, "lifetime_ps": 53, "percent_of_heat": 2.4}, {"branch": 2, "at": "q = (1/11, 0, 0)", "equivalent_wavevectors": 4, "frequency_cm-1": 13, "speed_km_per_s": 2.3, "lifetime_ps": 85, "percent_of_heat": 2.4}, {"branch": 1, "at": "q = (1/11, 0, 1/7)", "equivalent_wavevectors": 8, "frequency_cm-1": 10, "speed_km_per_s": 1.6, "lifetime_ps": 110, "percent_of_heat": 2.3}, {"branch": 1, "at": "q = (1/11, 1/11, 1/7)", "equivalent_wavevectors": 8, "frequency_cm-1": 15, "speed_km_per_s": 2.0, "lifetime_ps": 66, "percent_of_heat": 2.0}], "heat_capacity_weighted_anharmonic_linewidth_percent_of_frequency": 2.3, "cubic_forces_at_classical_thermal_displacements_percent_of_harmonic": 26, "four_phonon_percent_of_heat_carrying_phonons_scattering": 17, "tunnelling_percent_of_conductivity": 4}, "ground_state": {"method": "r²SCAN+rVV10", "program": "dft", "energy_above_hull_meV_per_atom": 0, "magnetic_order": "none"}, "notes_on_the_results": {"notes": ["The conductivity would be 22% higher without four-phonon scattering, and 1% lower in the relaxation-time approximation.", "Our own correction for the longest sound waves, which phono3py's mesh samples poorly, gives 12% of the conductivity.", "The grains' walls are taken to scatter every phonon. The conductivity in grains includes 0.09 W/(m K) of tunnelling, which was calculated again with the walls' scattering added to the modes' widths. The values by axis within one grain include tunnelling.", "Tunnelling isn't calculated again for the mean values without four-phonon scattering and with one isotope of each element, but is held at 0.09 W/(m K).", "By the fitted force constants, the lowest optical mode at Γ is 65 cm⁻¹, moving the atoms mostly perpendicular to c, with 49% of its kinetic energy on Se, 39% on Cd and 11% on Ga (10% on Ga2); and the lowest mode of the waves that double the cell, at q = (1/2, 0, 1/2), is 39 cm⁻¹, with 47% of its kinetic energy on Se, 30% on Cd and 22% on Ga (13% on Ga2). Under 40 cm⁻¹ the fit can be off by tens of cm⁻¹, and can hide a weak instability. A mode can be low because its atoms are heavy, so these shares needn't show which atom is held most loosely.", "A separate calculation of its harmonic spectrum, by frozen waves, found no imaginary mode at its own wavevectors.", "The remaining notes are on the crystal's structure and ground state.", "Only estimates put some other structures of this formula higher, so one may still be lower. They rest partly on a stored DFT result in the DFT code's r²SCAN+D4, shifted by a fit to the scale of the DFT code's r²SCAN+rVV10, and partly on a structure that a learned potential relaxed, and DFT didn't."]}, "run_times": {"this_property": ["Drawing of randomly displaced supercells: 2 s on 4 vCPUs (AMD EPYC).", "r²SCAN+rVV10 single point, 140 runs: from 7 s (21 atoms, 18 k-points) to 19 s (35 atoms, 16 k-points) on 16 vCPUs (AMD EPYC), summing to 27 min.", "r²SCAN+rVV10 single point, 70 runs: from 15 s (21 atoms, 9 k-points) to 34 s (28 atoms, 9 k-points) on 4 vCPUs (AMD EPYC), summing to 25 min.", "r²SCAN DFPT permittivity and Born charges with their ground state (7 atoms, 5×5×5 k-mesh, further k-points of its own for the field's response): 23 s on 16 vCPUs (AMD EPYC).", "phono3py and FourPhonon, phonon Boltzmann transport with three-phonon scattering and randomly sampled four-phonon processes, after a fit of force constants to given forces (7 atoms, 1,694 three-phonon q-points): 4.0 min on 16 vCPUs (Intel Xeon).", "Together these used 10 vCPU-hours."]}}